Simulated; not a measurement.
{"formula": "Pb2Sb2S5", "space_group": "Pnma", "property": "electric field gradients and quadrupole couplings", "method": {"name": "r²SCAN+rVV10", "program": "dft", "known_error": "In our tests on 74 crystals, 83 quadrupole couplings of various elements lay typically 10% from the measured ones, and within 25% four times in five, though small ones can be far off."}, "notes": ["The gradients are for atoms at rest. Vzz is the tensor's principal value of largest size. A coupling is the size of eQVzz/h, for the isotope's tabulated quadrupole moment Q (Stone, IAEA, INDC(NDS)-0833, 2021). A site's number counts its element's sites in the structure's order.", "Spin–orbit coupling is left out, which can move the gradients at and beside Pb and Sb. In our tests it moved some heavy elements' by next to nothing, and Bi's in Bi₂Se₃ by over half.", "We haven't compared a gradient at Pb1 and Pb2 with measurement, so the known error doesn't cover it.", "The remaining notes are on the crystal's structure and ground state.", "With spin–orbit coupling a gap in r²SCAN+rVV10 is usually too narrow, so it needn't be nearer the real one than the gap without."], "caution": "The crystal's structure or ground state is in some doubt; see the notes after the results.", "values": {"sites": {"Pb1": {"Vzz_1e21_V_per_m2": -9.9, "asymmetry": 0.37}, "Pb2": {"Vzz_1e21_V_per_m2": -5.17, "asymmetry": 0.69}, "Sb1": {"Vzz_1e21_V_per_m2": -25.8, "asymmetry": 0.01, "Vzz_axis": "at 25° to its shortest bond (to S)", "isotope": "121Sb", "quadrupole_coupling_size_MHz": 338, "highest_NQR_line_MHz": 101}, "Sb2": {"Vzz_1e21_V_per_m2": -24.1, "asymmetry": 0.02, "Vzz_axis": "towards a neighbouring S", "isotope": "121Sb", "quadrupole_coupling_size_MHz": 317, "highest_NQR_line_MHz": 95.0}, "S1": {"Vzz_1e21_V_per_m2": -7.66, "asymmetry": 0.13, "isotope": "33S", "quadrupole_coupling_size_MHz": 12.9, "highest_NQR_line_MHz": 6.45}, "S2": {"Vzz_1e21_V_per_m2": -13.3, "asymmetry": 0.55, "isotope": "33S", "quadrupole_coupling_size_MHz": 22.3, "highest_NQR_line_MHz": 11.7}, "S3": {"Vzz_1e21_V_per_m2": 10.9, "asymmetry": 0.19, "isotope": "33S", "quadrupole_coupling_size_MHz": 18.3, "highest_NQR_line_MHz": 9.22}, "S4": {"Vzz_1e21_V_per_m2": 9.98, "asymmetry": 0.36, "isotope": "33S", "quadrupole_coupling_size_MHz": 16.8, "highest_NQR_line_MHz": 8.55}, "S5": {"Vzz_1e21_V_per_m2": -4.76, "asymmetry": 0.31, "isotope": "33S", "quadrupole_coupling_size_MHz": 7.98, "highest_NQR_line_MHz": 4.06}}}, "structure": {"cell": {"a": 19.929, "b": 3.984, "c": 11.377}, "sites": [["Pb", "4c", 0.0958, 0.25, -0.0055], ["Pb", "4c", 0.2082, 0.25, 0.327], ["Sb", "4c", 0.3687, 0.25, 0.1158], ["Sb", "4c", 0.4718, 0.25, 0.7939], ["S", "4c", 0.0778, 0.25, 0.4281], ["S", "4c", 0.1691, 0.25, 0.744], ["S", "4c", 0.2659, 0.25, 0.0039], ["S", "4c", 0.3686, 0.25, 0.6801], ["S", "4c", 0.4807, 0.25, 0.3639]], "relaxed_in": "r²SCAN+rVV10", "starting_structure": "a calculated one from the Materials Project"}, "ground_state": {"method": "r²SCAN+rVV10", "program": "dft", "energy_above_hull_meV_per_atom": 8, "magnetic_order": "none"}, "notes_on_the_results": {"notes": ["By Löwdin's projections, Sb1's p orbital along the axis of Vzz holds 0.93 electrons, and the two across it 0.75 each on average; Sb2's p orbital along the axis of Vzz holds 0.88 electrons, and the two across it 0.75 each on average. These counts move charge from anions to cations, so they compare only between sites with like neighbours, and to about 0.03 electron. In our tests an imbalance of under 0.2 electron followed the gradient poorly.", "The remaining notes are on the crystal's structure and ground state.", "The ground state's band edges weren't searched for again with spin–orbit coupling, so its gap with that may be too wide.", "Spin–orbit coupling narrows the gap in r²SCAN+rVV10 little, if at all. In our tests on such compounds of Pb, Bi or Po, that gap was typically 20 to 30% narrower than HSE06's, which may itself be too wide."]}, "run_times": {"this_property": ["r²SCAN+rVV10 single point with electric field gradients (36 atoms, 40 k-points): 32 s on 16 vCPUs (AMD EPYC).", "r²SCAN+rVV10 single point (36 atoms, 40 k-points): 47 s on 16 vCPUs (AMD EPYC).", "Together these used 21 vCPU-minutes."]}}